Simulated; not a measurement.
{"formula": "YSc2Te4", "space_group": "C2/m", "property": "Bader charges", "method": {"name": "r²SCAN+rVV10, with Bader's analysis of the density", "program": "our DFT code", "known_error": "In our tests on over 100 crystals, our DFT code's and VASP's mean charges of an element differed by 0.01 e in the median, and by about 0.3 e at most, in perchlorates, where our DFT code's match a calculation with all the electrons."}, "notes": ["Sites are numbered by element in the order of the structure's list, and are given only where an element's atoms differ by 0.05 e or more.", "A Bader charge is not an oxidation state: in a salt it's usually smaller, and in an alloy it also counts how the atoms share the space.", "Our own script averages the atoms' charges, and gives any maximum of the density on a bond between two like atoms of a non-metal or metalloid to those atoms.", "Electrons between the atoms, as in an electride, count as an atom's unless the density has a maximum there.", "The values leave out spin–orbit coupling."], "values": {"mean_charges_e": {"Y": 1.74, "Sc": 1.64, "Te": -1.25}, "charges_of_unlike_sites_e": {"Te1": -1.21, "Te2": -1.3}, "mean_basin_volumes_Å3": {"Y": 16.6, "Sc": 12.1, "Te": 43.0}}, "structure": {"cell": {"a": 15.739, "b": 4.182, "c": 7.232, "beta": 116.53}, "sites": [["Y", "2a", 0, 0, 0], ["Sc", "4i", 0.2538, 0, 0.2726], ["Te", "4i", 0.1247, 0, 0.464], ["Te", "4i", 0.3639, 0, 0.0289]], "relaxed_in": "r²SCAN+rVV10", "starting_structure": "a calculated one from the Alexandria database"}, "ground_state": {"method": "r²SCAN+rVV10", "program": "our DFT code", "energy_above_hull_meV_per_atom": 27, "magnetic_order": "none"}, "run_times": {"this_property": ["Our DFT code, r²SCAN+rVV10 single point with Bader charges (7 atoms, 432 k-points): 13 s on 16 vCPUs (AMD EPYC)."]}}